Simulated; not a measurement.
{"formula": "Yb2Ti2O7", "space_group": "Fd-3m", "property": "the elastic constants, and the bulk, shear and Young's moduli", "method": {"name": "small strains, starting from the crystal as relaxed in RPBE", "program": "our DFT code", "run_in": "RPBE", "as_run": ["Our DFT code strained the relaxed crystal, in RPBE."], "in_general": "The cell is strained slightly along each independent direction, its atoms are relaxed, and the elastic constants are read from the stresses, in the ground state's own method and magnetic order. The moduli are Hill's means for a dense polycrystal at 0 K. They say how a perfect crystal gives at first, and nothing of when it yields or breaks. Our DFT code, VASP or ABINIT gives the forces and stresses, and our own scripts fit the constants to them. Outside our DFT code they also relax the atoms, and they correct VASP's stress for its cutoff.", "caveats": ["The ground state's runs didn't search the filling of the open d or f shell, so a state of lower energy, perhaps with a gap, may have been missed."]}, "notes": ["Our DFT code strained the relaxed crystal, in RPBE."], "values": {"bulk_modulus_in_GPa": 158, "shear_modulus_in_GPa": 86, "Young's_modulus_in_GPa": 217}, "structure": {"origin_choice": 2, "cell": {"a": 10.214}, "sites": [["Yb", "16c", 0, 0, 0], ["Ti", "16d", 0.5, 0.5, 0.5], ["O", "8a", 0.125, 0.125, 0.125], ["O", "48f", 0.421, 0.125, 0.125]], "relaxed_in": "RPBE", "starting_structure": "a measured one from the Crystallography Open Database"}, "notes_on_the_results": {"notes": ["Elastic constants in GPa (atoms relaxed under strains of about 2%): C₁₁ = 289, C₁₂ = 92.6, C₄₄ = 78.0.", "A polycrystal, by Hill's mean: bulk modulus 158 GPa, shear modulus 85.5 GPa, Young's modulus 217 GPa, Poisson's ratio 0.27."]}, "run_times": {"this_calculation": ["Our DFT code, RPBE relaxation in a fixed cell for the elastic constants, 3 runs (22 atoms, 10×10×10 k-mesh, spin-polarised): from 49 s (2 steps) to 11 min (5 steps) on 16 vCPUs, summing to 18 min."]}}